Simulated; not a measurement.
{"formula": "SrAuScSe3", "space_group": "Cmcm", "property": "refractive index and optical absorption", "method": {"name": "r²SCAN by independent particles, moved to HSE06's gap, without excitons, local fields, phonons or spin–orbit coupling", "program": "dft", "known_error": "In our tests on 54 crystals with direct gaps over 1.2 eV, it missed the refractive index measured below the gap by 3% on average, while Abbe numbers were about a quarter too high, and absorption near the edge was often only half the measured."}, "notes": ["If p, d or f levels of Au form a band edge, spin–orbit coupling mixes them, which can brighten a weak or forbidden transition, though not one that parity forbids, and can shrink the spread between polarisations.", "The onsets share the error of HSE06's gap. In our tests on 150 semiconductors to which it gave 1 to 4 eV, HSE06 missed the measured gap by 0.3 eV on average, and was up to about 1 eV too narrow in ionic ones.", "The remaining notes are on the crystal's structure and ground state.", "The gap in r²SCAN is typically 20 to 30% too narrow, by our tests."], "caution": "Some of these results are doubtful; see the notes after them.", "structure": {"cell": {"a": 4.047, "b": 13.608, "c": 10.474}, "sites": [["Sr", "4c", 0, 0.2427, 0.25], ["Au", "4c", 0, 0.5415, 0.25], ["Sc", "4a", 0, 0, 0], ["Se", "4c", 0, 0.9155, 0.25], ["Se", "8f", 0, 0.3633, 0.5421]], "relaxed_in": "r²SCAN", "starting_structure": "a calculated one from the Open Quantum Materials Database"}, "values": {"refractive_index_at_long_wavelengths": 2.84, "electronic_permittivity": 8.05, "refractive_index_at_589_nm": 3.23, "refractive_index_at_589_nm_by_polarisation": {"along a": 3.19, "along b": 3.11, "along c": 3.38}, "birefringence_at_long_wavelengths": 0.186, "birefringence_at_589_nm": 0.271, "abbe_number": null, "onset_of_direct_absorption_at_1_per_μm_eV": 1.88, "onset_above_band_gap_eV": 0.16, "onset_of_direct_absorption_at_10_per_μm_eV": 2.72, "direct_absorption_at_589_nm_per_μm": 2.3, "efficiency_of_an_ideal_solar_cell_0.5_μm_thick_by_direct_absorption_percent": 21.9}, "ground_state": {"method": "r²SCAN", "program": "dft", "energy_above_hull_meV_per_atom": 109, "magnetic_order": "none"}, "notes_on_the_results": {"notes": ["Every transition is moved up by 0.56 eV, which makes the least direct gap 1.84 eV, as in HSE06. The band gap in HSE06 is 1.72 eV, and without phonons nothing is absorbed between the two.", "The transition across r²SCAN's least direct gap, at Γ, is weak: its Kane energy 2|p|²/m is 0.07 eV, as a mean over polarisations (0.20 along a, 0.00 along b and 0.00 along c). The first transition at that point whose mean Kane energy is 1 eV or more lies 0.45 eV higher.", "Some polarisation reaches 1 per μm at 1.85 eV, and at 2.22 eV all of them do, a spread of 0.37 eV. By axis, it is first reached at 1.85 eV along a, 2.22 eV along b and 1.94 eV along c.", "Up to 9 eV, the mean ε₂, smoothed by 0.1 eV, has peaks of 9.5 at 3.3 eV, 10 at 4.2 eV and 7.5 at 6.4 eV.", "Light of 589 nm lies above the direct gap, so the index there is the real part of a complex one, which we haven't tested and which can change fast with the wavelength. The mean index rises by 0.3067 from 656 to 486 nm, for an Abbe number of 7.3, which doesn't count, since the crystal absorbs at or near those wavelengths.", "Sunlight (AM1.5G) offers 21.9 mA/cm² above the band gap of 1.72 eV, of which a film 500 nm thick on a mirror, with no reflection at its front, absorbs 16.8 by direct transitions. With only the radiative loss of a perfect absorber with that gap, a film's efficiency would be 21.9%.", "Spin–orbit coupling, which is left out, narrows the least direct gap by 0.05 eV, and may move the onsets by as much."]}, "run_times": {"this_property": ["HSE06 single point with band energies (12 atoms, 81 k-points, bands at 7 k-points): 58 s on 16 vCPUs (Intel Xeon).", "r²SCAN single point with independent-particle optics (12 atoms, 81 k-points, 162 bands, k·p interpolation between the k-points): 3.0 min on 4 vCPUs (Intel Xeon).", "r²SCAN single point with independent-particle optics (12 atoms, 81 k-points, 1 k-point for the optics, 39 empty bands): 16 s on 4 vCPUs (AMD EPYC).", "Together these used 29 vCPU-minutes."]}}